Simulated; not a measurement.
{"formula": "Rb3Ag2PbCl9", "space_group": "P-3m1", "property": "optical response and colour of a metal", "method": {"name": "r²SCAN+rVV10", "program": "dft", "known_error": "In our tests on 21 metals, its reflectance near 633 nm missed the measured one by 4 percentage points in the median, but by 19 to 28 in copper, TiN and AuAl₂, and in an earlier test by 38 in VN."}, "notes": ["The spectrum is that of independent particles, without local fields or spin–orbit coupling. The free electrons' damping isn't calculated, but taken as 0.1 eV. The transitions between bands are smeared by 0.1 eV, and their lifetimes, which would smooth peaks and dips, are left out.", "A reflectance is a flat surface's at normal incidence, and the colour is that of its mirror reflection in daylight. They and ε are means over polarisations. The film is free-standing and has that mean ε, and the sunlight is AM1.5G. The sphere is far smaller than the wavelength, and a value for a range is a mean over photon energy. The dip is the lowest clear local minimum from 390 to 750 nm, and its place is only rough.", "The lowest plasmon is taken as the first energy at which ε₁ rises through zero with an ε₂ under 2, or under 5 if that zero is sharp. The strongest peak of energy loss can lie far higher."], "caution": "The crystal's structure or ground state is in some doubt; see the notes after the results.", "values": {"unscreened_plasma_energy_of_free_electrons_eV": 1.81, "least_unscreened_plasma_energy_over_polarisations_eV": 1.59, "polarisation_of_plasmon_and_onset": "across c", "lowest_plasmon_eV": 1.98, "interband_onset_eV": null, "width_of_clear_window_above_plasmon_eV": 0.0, "reflectance_percent": {"450 nm": 4, "550 nm": 3, "633 nm": 20, "650 nm": 23}, "permittivity_at_633_nm": {"ε1": -0.09, "ε2": 1.4}, "dip_in_reflectance": {"wavelength_nm": 520, "reflectance_percent": 2}, "interband_ε2": {"0.5 eV": 13, "0.75 eV": 8.3, "1 eV": 5.8, "1.25 eV": 2.4, "1.5 eV": 2.8, "2 eV": 1.2, "3 eV": 0.46, "5 eV": 1.4}, "plasmonic_quality_−ε1/ε2_at_633_nm": 0.07, "colour_CIELAB": {"L*": 29, "a*": 34, "b*": 13, "C*": 36}, "sunlight_absorbed_by_an_opaque_piece_percent": 74, "daylight_through_a_10_nm_film_percent": 92, "width_of_hyperbolic_range_eV": 0.0, "absorption_of_a_small_sphere_in_water_um2_per_um3": {"400 to 700 nm": 9.8, "700 to 1350 nm": 26}, "mean_interband_ε2_from_800_to_2500_nm": 5.8}, "structure": {"cell": {"a": 7.334, "c": 9.075}, "sites": [["Rb", "1a", 0, 0, 0], ["Rb", "2d", "1/3", "2/3", 0.3082], ["Ag", "2d", "1/3", "2/3", 0.8427], ["Pb", "1b", 0, 0, 0.5], ["Cl", "3e", 0.5, 0, 0], ["Cl", "6i", 0.1711, 0.8289, 0.6714]], "relaxed_in": "r²SCAN+rVV10", "starting_structure": "a calculated one from the Alexandria database"}, "ground_state": {"method": "r²SCAN+rVV10", "program": "dft", "energy_above_hull_meV_per_atom": 37, "magnetic_order": "none"}, "notes_on_the_results": {"notes": ["The free electrons' plasma energy is 1.81 eV (1.9 across c and 1.6 along c). The plasmon is given for light polarised across c, where the crystal conducts best. That polarisation's ε₁ first rises through zero at 1.51 eV, but with an ε₂ of 2.3 that is too damped to count as a plasmon. With such a loss a zero counts only if its width is under a fifth of its energy, and this one's width is more than that energy. The lowest zero that is sharp, or has little loss, is the plasmon at 1.98 eV. By axis, the lowest plasmons are: 1.98 eV (a zero at 1.51 eV is too damped) across c and 1.98 eV (a zero at 0.85 eV is too damped) along c.", "Up to 8 eV, the mean ε₂ of the transitions between bands has a local peak of 2.8 at 5.6 eV. For light polarised across c, the ε₂ of the transitions between bands is already over 1 at 0.3 eV, the lowest energy that is looked at, so no onset is given. But it falls under 1 higher up. Counting only energies below 5 eV, it stays there longest from 2.10 eV, and that stretch ends at 4.78 eV. It is over 1 at the plasmon, so no clear window, in which it would stay under 1, opens there.", "Between 0.5 and 5 eV, a small sphere of it in water absorbs with its most prominent peak at 1.22 eV, where its cross-section for each volume is 45 μm² per μm³ and ε is −2.7 + 2.2i for the polarisation that absorbs most. The sphere's plasmon needs ε₁ near −3.5 and a small ε₂.", "From 1.38 eV to 1.82 eV, ε₁ is negative for one polarisation and positive for another, and that is the widest of several such stretches. But to count as hyperbolic it has to be larger in size than ε₂ in both, and no such range is 0.05 eV wide. Within that stretch it comes nearest at 1.44 eV, where ε is −0.22 + 2.1i across c and 0.33 + 3.8i along c.", "The remaining notes are on the crystal's structure and ground state.", "The ground state's Fermi level lies about 1.0 eV below a gap of about 2.6 eV, with 2 holes between them for every 15 atoms.", "In our runs, under 1% of the halogen-rich crystals that began from a measured structure were metals without moments. So the real crystal may distort, split its valences or take moments, and have a gap, though HSE06 seldom opened one in such a metal's own structure."]}, "run_times": {"this_property": ["r²SCAN+rVV10 single point with independent-particle optics (15 atoms, 144 k-points, 187 bands, k·p interpolation between the k-points): 19 s on 16 vCPUs (AMD EPYC)."]}}